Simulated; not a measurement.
{"material": "amorphous Sn₆₇In₂₂Ga₁₁ oxide", "family": "amorphous oxide semiconductors", "design": {"base": "Sn", "second": "In", "second_percent": 22, "third": "Ga", "third_percent": 11, "fourth": null, "fourth_percent": 0}, "nominal_atomic_percent": {"Ga": 3.88, "In": 7.76, "O": 64.73, "Sn": 23.63}, "method": "One cell of this glass, which learned potentials quenched from the melt and DFT then relaxed. One cell's values scatter about the glass's. Springs kept the hot anions from pairing. So fast a quench leaves more disorder than a real glass has, and the composition may really crystallise or unmix. VASP then calculated the cells in r²SCAN+rVV10 at one k-point, without spin. A cell counts as relaxed if no force is over 0.15 eV/Å. A learned potential proposes how the ions follow a strain or a field, and directions in which it slides are pinned. That can leave one cell's modulus a fifth too high. The moduli are Voigt's averages, an upper bound. Neighbours are counted within 1.32 times the cation's usual distance to its three nearest anions, and their means are over the cations. The mean bond length averages each kind of bond's median. The formation energy is from the elements' crystals and molecules, whose runs had their own cutoff and k-meshes, with no correction. The electrons' responses are plain r²SCAN's. ε∞ is from our DFT code, by perturbation theory on a 3×3×3 mesh, with the cells as VASP had relaxed them. The ions' part of κ is VASP's, with Born charges from a finite field at one k-point. The spectrum is VASP's, of independent electrons on a 3×3×3 mesh, with the empty bands raised by HSE06's shift. Tauc's line is fitted where α is 30,000 to 200,000 per cm, and no gap is given where it ends well below the cells' lowest transitions. The index is at 633 nm, from our DFT code's ε∞, with that spectrum's dispersion.", "check_against_measurements": {"summary": "Against measurements on dense films and bulk glasses of oxides and oxynitrides, this method's mean error, and its root-mean-square error in a change, were: density 1% low and 5% (45 cases); Young's modulus 18% low and 21% (29 cases); index 1% high and 3% (34 cases); dielectric constant κ 3% low and 37% (76 cases); Tauc gap 13% low and 23% (31 cases, and 1 with no value). Over amorphous materials of all sorts, they were 1% high and 2% for 50 bond lengths, and 1% high and 13% for 53 coordination numbers. No formation energy or thermal conductivity was compared. Those cases had ε∞ from VASP's finite field at one k-point, so the index and κ with our DFT code's ε∞ haven't been compared with measurements.", "properties": {"density": {"bar": "met", "least_change_taken_as_resolved": "12%"}, "Young's modulus": {"bar": "missed, with an error in a change of 21% (23% among films), against a bar of 11% and 64% for predicting no change", "least_change_taken_as_resolved": "26%"}, "refractive index": {"bar": "missed, with an error in a change of 4.1% among films, against a bar of 3.5% and 19% for predicting no change", "least_change_taken_as_resolved": "7%"}, "dielectric constant κ": {"bar": "missed, with an error in a change of 37% (45% among films), against a bar of 15% and 90% for predicting no change", "least_change_taken_as_resolved": "57%"}, "mean bond length": {"bar": "missed, with an error in a change of 2.7% among films, against a bar of 2% and 22% for predicting no change", "least_change_taken_as_resolved": "4%"}, "mean coordination number": {"bar": "missed, with an error in a change of 13% (15% among films), against a bar of 10% and 69% for predicting no change", "least_change_taken_as_resolved": "17%"}}}, "atoms_in_the_cell": {"Ga": 4, "In": 8, "O": 66, "Sn": 24}, "density_g_per_cm3": 6.548, "mean_coordination": 5.778, "mean_bond_length_angstrom": 2.072, "formation_energy_ev_per_atom": -1.765, "static_dielectric_constant": 15.256, "refractive_index": 2.136, "electronic_dielectric_constant": 4.318, "hse06_gap_between_levels_at_gamma_ev": 2.253, "failures": ["It gave no elastic constants. They came out unstable, which this method's noise can cause."], "structure_from_the_learned_potential": {"cubic_cell_side_angstrom": 10.913, "positions_angstrom": {"Ga": [[4.553, 0.345, 3.932], [8.42, 7.456, 0.417], [9.155, 10.54, 10.692], [2.005, 1.005, 5.059]], "In": [[6.969, 2.074, 9.58], [6.792, 8.474, 3.675], [9.91, 9.816, 5.254], [5.711, 9.423, 9.571], [3.198, 8.395, 3.796], [1.766, 7.067, 1.223], [10.228, 4.866, 0.574], [8.588, 7.851, 7.163]], "O": [[6.548, 7.184, 10.152], [10.44, 7.696, 5.418], [0.505, 3.947, 9.839], [1.179, 2.854, 4.586], [10.374, 7.332, 8.051], [7.263, 10.433, 10.79], [2.051, 5.886, 8.05], [1.348, 5.032, 1.343], [7.164, 9.032, 8.134], [0.107, 10.667, 10.079], [5.515, 4.895, 7.993], [1.713, 1.94, 1.971], [5.005, 2.156, 8.876], [2.065, 10.247, 1.423], [5.043, 7.845, 4.724], [5.395, 9.838, 2.826], [1.149, 8.154, 2.928], [0.184, 4.958, 6.488], [9.707, 9.171, 3.229], [8.501, 4.739, 5.0], [0.11, 5.176, 3.679], [6.311, 2.734, 5.906], [4.534, 7.519, 7.736], [8.731, 5.84, 10.411], [9.12, 1.323, 9.695], [10.047, 10.057, 7.467], [2.536, 7.199, 5.425], [9.797, 0.303, 1.426], [4.827, 10.487, 7.887], [6.339, 3.229, 3.383], [6.021, 4.164, 10.54], [9.082, 2.835, 6.403], [3.767, 4.033, 3.01], [2.871, 3.204, 8.165], [8.545, 4.224, 1.968], [7.366, 0.902, 7.883], [3.817, 5.822, 10.328], [9.347, 8.733, 10.306], [2.999, 10.387, 4.251], [10.064, 6.889, 1.424], [4.67, 1.392, 2.287], [7.575, 0.72, 2.84], [7.871, 3.685, 8.59], [1.401, 7.722, 10.268], [6.939, 2.084, 0.798], [3.792, 3.015, 0.326], [5.995, 5.273, 5.115], [10.332, 2.757, 0.781], [0.46, 0.119, 4.343], [2.265, 1.2, 9.896], [4.183, 8.397, 10.481], [5.89, 5.432, 1.955], [6.926, 8.006, 1.539], [2.119, 0.651, 6.84], [7.713, 8.936, 5.555], [8.597, 0.413, 5.751], [4.728, 0.105, 10.911], [7.755, 6.052, 7.463], [8.205, 6.894, 3.609], [9.291, 2.364, 3.818], [0.187, 2.122, 8.022], [3.491, 4.72, 5.867], [1.805, 8.582, 7.869], [3.66, 7.263, 2.063], [6.045, 0.257, 5.048], [3.763, 1.819, 4.871]], "Sn": [[0.28, 1.851, 10.068], [0.402, 10.266, 2.47], [3.449, 1.113, 8.162], [7.359, 5.108, 3.372], [1.11, 4.055, 7.98], [1.781, 3.749, 2.809], [7.097, 5.445, 9.314], [5.183, 7.003, 0.772], [4.437, 6.456, 6.094], [6.581, 10.337, 6.761], [5.304, 3.476, 1.546], [9.358, 1.149, 7.563], [0.184, 8.939, 9.074], [10.289, 3.777, 4.99], [8.8, 2.142, 1.87], [0.993, 6.99, 6.677], [4.681, 3.586, 4.818], [7.533, 1.681, 4.64], [10.239, 7.141, 3.42], [4.278, 4.011, 9.409], [7.391, 4.249, 6.667], [3.073, 7.368, 9.086], [6.164, 0.167, 1.431], [3.099, 1.01, 0.838]]}}, "structure_relaxed_by_dft": {"cubic_cell_side_angstrom": 10.897, "positions_angstrom": {"Ga": [[4.542, 0.343, 3.918], [8.407, 7.448, 0.421], [9.142, 10.528, 10.666], [2.0, 1.008, 5.041]], "In": [[6.949, 2.043, 9.556], [6.788, 8.467, 3.676], [9.894, 9.802, 5.233], [5.692, 9.38, 9.551], [3.204, 8.374, 3.815], [1.769, 7.052, 1.232], [10.215, 4.86, 0.565], [8.583, 7.845, 7.16]], "O": [[6.515, 7.173, 10.135], [10.427, 7.686, 5.405], [0.469, 3.951, 9.806], [1.182, 2.846, 4.584], [10.362, 7.306, 8.044], [7.251, 10.418, 10.756], [2.049, 5.876, 8.048], [1.358, 5.012, 1.323], [7.154, 9.013, 8.127], [0.115, 10.655, 10.062], [5.48, 4.912, 7.979], [1.722, 1.909, 1.996], [4.996, 2.164, 8.846], [2.063, 10.21, 1.403], [5.056, 7.855, 4.759], [5.38, 9.813, 2.816], [1.157, 8.135, 2.94], [0.189, 4.963, 6.461], [9.689, 9.157, 3.205], [8.497, 4.742, 4.986], [0.114, 5.164, 3.657], [6.315, 2.736, 5.907], [4.525, 7.532, 7.756], [8.707, 5.826, 10.395], [9.11, 1.339, 9.671], [10.022, 10.037, 7.458], [2.546, 7.178, 5.432], [9.778, 0.302, 1.424], [4.812, 10.472, 7.871], [6.333, 3.219, 3.381], [5.999, 4.165, 10.535], [9.092, 2.856, 6.415], [3.76, 4.026, 3.011], [2.856, 3.2, 8.153], [8.528, 4.216, 1.955], [7.36, 0.886, 7.853], [3.793, 5.818, 10.334], [9.329, 8.715, 10.277], [2.978, 10.373, 4.231], [10.054, 6.882, 1.413], [4.673, 1.391, 2.277], [7.569, 0.711, 2.834], [7.84, 3.672, 8.578], [1.383, 7.716, 10.268], [6.932, 2.079, 0.791], [3.773, 3.007, 0.33], [5.989, 5.272, 5.106], [10.351, 2.75, 0.802], [0.449, 0.134, 4.323], [2.263, 1.194, 9.876], [4.153, 8.392, 10.489], [5.874, 5.424, 1.958], [6.914, 8.005, 1.537], [2.114, 0.627, 6.823], [7.712, 8.93, 5.547], [8.613, 0.437, 5.717], [4.726, 0.098, 10.886], [7.742, 6.048, 7.456], [8.199, 6.888, 3.585], [9.275, 2.373, 3.806], [0.204, 2.109, 7.995], [3.485, 4.711, 5.882], [1.799, 8.577, 7.86], [3.66, 7.24, 2.088], [6.036, 0.255, 5.039], [3.766, 1.82, 4.876]], "Sn": [[0.283, 1.854, 10.047], [0.408, 10.256, 2.461], [3.438, 1.118, 8.138], [7.35, 5.106, 3.361], [1.098, 4.051, 7.956], [1.776, 3.735, 2.795], [7.073, 5.432, 9.304], [5.167, 6.992, 0.783], [4.451, 6.442, 6.121], [6.555, 10.307, 6.751], [5.293, 3.463, 1.549], [9.35, 1.149, 7.541], [0.178, 8.923, 9.063], [10.279, 3.772, 4.975], [8.792, 2.14, 1.859], [0.994, 6.984, 6.666], [4.676, 3.589, 4.823], [7.513, 1.679, 4.624], [10.232, 7.129, 3.41], [4.257, 4.012, 9.4], [7.407, 4.247, 6.655], [3.052, 7.36, 9.091], [6.164, 0.154, 1.423], [3.098, 0.994, 0.833]]}}, "run_times": ["r²SCAN response to a field in our DFT code, 3 runs (102 atoms): 28 to 29 s each on one H100."]}